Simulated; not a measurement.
{"formula": "Rb3U2NpS6", "space_group": "C2/m", "property": "band gap", "method": {"name": "HSE06, without phonons or spin–orbit coupling", "program": "dft", "known_error": "We have no test on such magnets, and in our tests on four magnetic dioxides of actinides HSE06 missed the measured gap by 0.3 eV on average."}, "notes": ["The least direct gap is taken within one spin.", "HSE06 with spin–orbit coupling isn't set up here for magnets.", "Spin–orbit coupling, which is left out, splits a partly filled f shell, and may change this gap markedly.", "Coordinates of k are in the reciprocal axes of the conventional cell.", "The remaining notes are on the crystal's structure and ground state.", "A partly filled 5f shell has several states in r²SCAN, and a calculation can end in one that is up to 0.1 eV per atom above the lowest, with another gap and another ranking of the magnetic orders.", "The ground state's moments on uranium and neptunium are the spins alone, without the orbital moments that spin–orbit coupling brings. The real moments on uranium and neptunium, and their order, may be quite different, or they may vanish.", "r²SCAN puts the filled 5f levels of uranium and neptunium too high and the empty ones too low, which can close a gap, and then makes its magnetic order unreliable.", "r²SCAN+rVV10 can give a metal moments that are too large, or that the real one lacks, and can choose the wrong order."], "caution": "The crystal's structure or ground state is in some doubt; see the notes after the results.", "structure": {"cell": {"a": 7.175, "b": 12.427, "c": 8.018, "beta": 107.35}, "sites": [["Rb", "2a", 0, 0, 0], ["Rb", "4g", 0, 0.3336, 0], ["U", "4h", 0, 0.1667, 0.5], ["Np", "2d", 0, 0.5, 0.5], ["S", "4i", 0.2327, 0, 0.6988], ["S", "8j", 0.2331, 0.3332, 0.6989]], "relaxed_in": "r²SCAN+rVV10", "starting_structure": "a calculated one from the Alexandria database"}, "values": {"band_gap_eV": 0.32, "gap_type": "indirect", "valence_top_at": "Γ", "conduction_bottom_at": "zone-boundary point k = (0.5, 0.5, −0.5)", "least_direct_gap_eV": 0.6, "least_direct_gap_at": "zone-boundary point k = (0.5, 0.5, −0.5)", "band_gap_with_spin_orbit_eV": null}, "ground_state": {"method": "r²SCAN+rVV10", "program": "dft", "energy_above_hull_meV_per_atom": null, "band_gap_eV": 0.0, "band_gap_with_spin_orbit_eV": 0.0, "magnetic_order": "ferromagnetic", "kind_of_order_is_decided_in_this_method": false}, "notes_on_the_results": {"notes": ["Both edges belong to the majority spin.", "The remaining notes are on the crystal's structure and ground state.", "The magnetic order is undecided, since the lowest states are too close to rank with confidence.", "The ground state's bands, in r²SCAN+rVV10, touch or overlap only slightly, and that functional can close a real gap."]}, "run_times": {"this_property": ["HSE06 single point with band energies, 2 runs (12 atoms, 48 k-points, spin-polarised): 49 min (bands at 8 k-points) and 63 min (bands at 13 k-points) on 16 vCPUs (Intel Xeon).", "HSE06 single point with band energies (12 atoms, 48 k-points, bands at 13 k-points, spin-polarised): 13 min on 32 vCPUs (AMD EPYC).", "PBEsol+U single point, 2 runs (12 atoms, 8 k-points, spin-polarised): 24 s to 5.9 min each on 4 vCPUs (Intel Xeon).", "PBEsol+U search for the lowest filling of the orbitals (12 atoms, 8 k-points, spin-polarised, light settings): 3.4 min on 4 vCPUs (Intel Xeon).", "Together these used 37 vCPU-hours."]}}